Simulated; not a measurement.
{"formula": "LaAg5F8", "space_group": "I-4m2", "property": "Seebeck coefficient against doping and temperature", "of": {"carriers": "electrons"}, "method": {"name": "Boltzmann equation at a constant relaxation time, on HSE06's bands with spin–orbit coupling, as our own script fitted them to its levels and r²SCAN's", "program": "The DFT code and BoltzTraP2 26.3.1", "known_error": "In our only tests with gaps over 1 eV in r²SCAN, on three oxides and TiCoSb, whose gaps reach 2.2 eV, it fell short of all 14 measured coefficients, typically by a third."}, "notes": ["BoltzTraP2 interpolated the bands from 63 k-points that symmetry leaves distinct, and misses further points near the edges by about 1 meV.", "Each mass is that of one parabolic band with as many electrons and the same conductivity or Seebeck coefficient.", "The values without an axis are for grains of all orientations side by side.", "While one sign of carrier conducts, the coefficient depends on how the relaxation time changes with energy, and not on its length. The second set of values has scattering in proportion to the density of states, which in doped crystals missed measurements by more, nearly always falling short, and sometimes had the wrong sign.", "The highest power factor is sought among the dopings of 10¹⁷ to 10²¹ per cm³ that give the coefficient the carriers' own sign, and leave the Fermi level within 0.5 eV of the gap.", "Doping only moves the Fermi level in the static crystal's bands, which is crude at 10²¹ per cm³. Phonon drag and polarons are left out, and whether the crystal can be so doped or so heated isn't calculated.", "The remaining notes are on the crystal's structure and ground state.", "r²SCAN puts Cu's and Ag's filled d levels too high, so such a compound's gap is typically 1 to 2 eV too narrow, and can close."], "caution": "Some of these results are doubtful; see the notes after them.", "structure": {"cell": {"a": 7.572, "c": 7.46}, "sites": [["Ag", "2a", 0, 0, 0], ["Ag", "8i", 0.2474, 0, 0.3272], ["La", "2c", 0, 0.5, 0.25], ["F", "8i", 0.2014, 0, 0.6492], ["F", "8i", 0.3133, 0, 0.0197]], "relaxed_in": "r²SCAN", "starting_structure": "a calculated one from the Alexandria database"}, "values": {"net_doping_per_cm3": [1e+18, 1e+19, 1e+20, 1e+21], "seebeck_coefficient_microvolt_per_K": {"300 K": [-416, -224, -74, null], "600 K": [-506, -310, -133, null], "900 K": [-559, -362, -176, null]}, "seebeck_coefficient_with_scattering_by_density_of_states_microvolt_per_K": {"300 K": [-367, -181, -50, null], "600 K": [-458, -264, -97, null], "900 K": [-510, -314, -134, null]}, "seebeck_coefficient_by_axis_microvolt_per_K": {"a": {"300 K": [-417, -225, -75, null], "600 K": [-507, -311, -134, null], "900 K": [-560, -363, -177, null]}, "c": {"300 K": [-415, -223, -73, null], "600 K": [-504, -308, -131, null], "900 K": [-557, -360, -174, null]}}, "conductivity_over_relaxation_time_1e18_per_ohm_m_s": {"300 K": [0.051, 0.51, 5.0, null], "600 K": [0.05, 0.5, 4.9, null], "900 K": [0.049, 0.49, 4.8, null]}, "conductivity_over_relaxation_time_by_axis_1e18_per_ohm_m_s": {"a": {"300 K": [0.047, 0.47, 4.6, null], "600 K": [0.047, 0.47, 4.6, null], "900 K": [0.046, 0.46, 4.5, null]}, "c": {"300 K": [0.059, 0.58, 5.6, null], "600 K": [0.057, 0.57, 5.5, null], "900 K": [0.055, 0.55, 5.4, null]}}, "fermi_level_above_the_conduction_band_bottom_eV": {"300 K": [-0.06, 0.01, 0.14, null], "600 K": [-0.17, -0.05, 0.12, null], "900 K": [-0.31, -0.13, 0.09, null]}, "conductivity_mass_in_electron_masses": {"300 K": [0.55, 0.55, 0.57, null], "600 K": [0.56, 0.56, 0.57, null], "900 K": [0.57, 0.58, 0.59, null]}, "seebeck_mass_in_electron_masses": {"300 K": [0.55, 0.55, 0.55, null], "600 K": [0.55, 0.55, 0.55, null], "900 K": [0.55, 0.55, 0.56, null]}, "highest_power_factor_over_relaxation_time_1e10_W_per_m_K2_s": {"300 K": 3.1, "600 K": 8.6, "900 K": 15}, "doping_at_that_power_factor_per_cm3": {"300 K": 4e+19, "600 K": 1e+20, "900 K": 2e+20}, "seebeck_coefficient_at_that_power_factor_microvolt_per_K": {"300 K": -132, "600 K": -133, "900 K": -135}, "gap_of_these_bands_eV": 2.62}, "ground_state": {"method": "r²SCAN", "program": "dft", "energy_above_hull_meV_per_atom": 41, "magnetic_order": "none"}, "notes_on_the_results": {"notes": ["The bands are r²SCAN's, corrected by a fit to HSE06's own levels at 36 k-points. Near the edges the fit misses a point that is left out of it by about 5 meV, on average.", "The bands have a gap of 2.62 eV, against a gap of 1.24 eV in r²SCAN with spin–orbit coupling. HSE06 places f bands only roughly, so these results would be unreliable if the narrow f bands of La lay near a band edge, which this calculation doesn't tell.", "Within 0.3 eV of their bottom, the conduction bands have minima at Γ (one valley).", "A null Seebeck coefficient at one doping is where the Fermi level would lie over 0.5 eV beyond the gap, which wasn't calculated."]}, "run_times": {"this_property": ["r²SCAN+SOC single point with band energies, 4 runs (14 atoms, 45 k-points): from 7 s (bands at 6 k-points) to 34 s (bands at 56 k-points) on 16 vCPUs, summing to 80 s.", "r²SCAN+SOC single point with band energies (14 atoms, 45 k-points, bands at 4 k-points): 47 s on 4 vCPUs (Intel Xeon).", "Gaussian-process model of a hybrid's correction to the bands, 3 runs: 1 s each on 4 vCPUs (AMD EPYC), summing to 3 s.", "HSE06+SOC single point with band energies, 3 runs (14 atoms, 3×3×3 k-mesh, light settings): from 2.2 min (bands at 9 k-points) to 3.1 min (bands at 12 k-points) on 32 vCPUs (Intel Xeon), summing to 8.3 min.", "BoltzTraP2, band interpolation and Boltzmann transport (14 atoms, 32 bands, 63 irreducible k-points): 9 s on 4 vCPUs (AMD EPYC).", "BoltzTraP2, band interpolation and search for valleys (14 atoms, 32 bands, 63 irreducible k-points): 3 s on 4 vCPUs (AMD EPYC).", "Together these used 4.9 vCPU-hours."]}}